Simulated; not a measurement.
{"material": "amorphous SiO₂/largely crystalline HfO₂ with an oxide layer of 75% Gd and 25% Sr", "family": "dipole layers between amorphous silica and largely crystalline hafnia", "design": {"dopant": "Sr", "codopant": "Gd", "share": 75}, "added_cations_1e14_per_cm2": {"Gd": 5.44, "Sr": 1.81}, "method": "Learned potentials made this structure. NEP89 quenched the two films, and PET-MAD relaxed them, and then, with every mass set to 25 u, melted the middle of the stack at 5000 K, held it at 3200 K for 4.5 ps, cooled it to 1400 K in 9 ps and then to 100 K, and relaxed it. r²SCAN in VASP at 420 eV (PAW, Γ point, dipole correction) then relaxed it for up to 12 steps, towards 0.12 eV/Å. Atoms tagged 0 stayed where the potentials put them, and those tagged 2 moved as one body. A threshold shift is the vacuum step of a blank, which is the same stack with a layer of HfO₂, less this stack's. The learned potential is poor for open 4f shells, so it melted Y in place of Gd, and only the DFT relaxation tells the two apart. There Gd is trivalent, with its 4f electrons held in the core, so their levels are left out of the gap. Our DFT code has no PAW file of Eu, Gd or Yb with 4f in the core, so VASP calculated these cells. The undoped ones are our DFT code's.", "check_against_measurements": "This method missed its check: for six elements, differences between mean shifts were 0.32 V off, where 0.25 was allowed and predicting no change gives 0.44. That supports a large change's direction, and not its size. The other quantities are unchecked. Measured with Gd alone, in other stacks: about −0.35 V from a cap of unknown dose, though +0.11 V without the gate's silicon overlayer (Caraveo-Frescas et al., Applied Physics Letters, 2012). Measured with Sr alone, in other stacks: the most negative of five caps of unknown dose (Kirsch et al., Applied Physics Letters, 2008), whose shifts were 0.25 to 0.6 V in size (Sivasubramani et al., VLSI Symposium 2007).", "limits": "There is no silicon channel, gate metal or fixed charge, and the layer was put at the interface by hand. The potentials have no explicit long-range electrostatics. PET-MAD's energies favour large dipoles more than r²SCAN's do, so it probably exaggerates differences between layers. The slab's free faces can set its gap. The melt's height is fixed by an assumed volume for each oxide, which the added thickness mostly repeats.", "note": "This is one small glass. Its step scatters from glass to glass by 0.6 to 1.2 V, depending on the layer, so only the mean of many is a prediction. A state's shares are of its weight inside VASP's PAW spheres, and another division would give other shares.", "zero_of_the_shifts": "The blank only adds HfO₂ to HfO₂, which should shift nothing, yet its vacuum step lies 0.26 ± 0.05 V from that of the stack with no layer, for an unknown cause. So the zero of these shifts is unsure by about that much, and those from the blank were mostly more negative than the measured ones.", "threshold_shift_of_all_cells_V": {"mean": -0.618, "standard_error": 0.074, "cells": 128, "mean_from_the_stack_with_no_layer": -0.353}, "r2SCAN": {"vacuum_step_hafnia_less_silica_eV": -2.047, "slab_gap_eV": 3.444, "highest_filled_state_shares": {"O": 0.96, "Si": 0.01, "Hf": 0.0, "Gd": 0.03, "Sr": 0.0}, "lowest_empty_state_shares": {"O": 0.2, "Si": 0.0, "Hf": 0.79, "Gd": 0.01, "Sr": 0.0}, "threshold_shift_V": 0.372, "largest_force_left_eV_per_angstrom": 0.07, "dopants": {"Gd": {"effective_coordination_number": 5.61, "oxygen_bond_angstrom": 2.332, "share_of_its_oxygens_on_Si": 0.41, "share_of_its_oxygens_on_Hf": 0.72}, "Sr": {"effective_coordination_number": 5.99, "oxygen_bond_angstrom": 2.552, "share_of_its_oxygens_on_Si": 0.64, "share_of_its_oxygens_on_Hf": 0.5}}, "Si_O_Si_bridges": 40, "oxygens_on_one_Si": 16, "O_O_bonds": 0}, "structure_from_the_learned_potentials": {"cell_angstrom": [10.5, 10.5, 29.0], "elements": "O O O Si O O O Si Si Si O O O O Si O O O O O O O O O O Si Si O O O Si Si O Si O O Si O O O Si Si Si O Si O O Si O O O O O O O O Si O Si O O Si Si O Si O Si Si O Si O O O Hf O O Hf O O Hf O O O Hf O O Hf Hf Hf O O Hf Hf O O O Hf Hf O O O O O O O Hf O Hf Hf Hf O O O O O O O Hf O O Hf O O Hf O Hf O O O Hf Hf O Hf O O O O O O O O Hf Hf O O Gd O O O O Sr O Gd Gd O Gd Sr O O Gd Gd O O", "tags": "1001110110101101100000101001101011100010000010100111001000101100001101112212211111121222211122112122221221111212122211112211211111112121122221211111111111111111111", "positions_angstrom": [[6.971, 9.74, 9.729], [8.244, 7.063, 5.168], [1.873, 1.411, 6.987], [2.084, 4.627, 10.801], [1.75, 4.589, 12.41], [2.231, 6.109, 10.175], [1.326, 9.439, 7.256], [7.639, 6.582, 10.869], [10.27, 2.916, 9.548], [7.905, 9.722, 8.463], [5.271, 0.855, 11.91], [9.821, 8.393, 6.446], [8.762, 7.831, 11.024], [1.882, 3.184, 14.651], [4.308, 3.884, 6.376], [0.733, 8.793, 11.441], [5.764, 2.993, 10.166], [9.495, 9.501, 8.793], [7.973, 9.884, 5.253], [5.726, 4.216, 5.653], [7.394, 2.097, 5.52], [3.8, 10.243, 7.481], [2.133, 0.946, 16.748], [7.485, 3.846, 7.57], [7.541, 6.03, 9.323], [7.238, 3.66, 5.957], [0.405, 1.994, 6.737], [1.151, 3.683, 9.904], [7.665, 1.578, 11.079], [1.698, 5.361, 7.723], [8.712, 9.187, 14.56], [2.68, 9.256, 8.104], [3.539, 3.903, 10.627], [2.034, 9.785, 11.293], [10.112, 1.865, 10.734], [7.784, 0.582, 7.583], [1.443, 4.853, 6.193], [3.001, 4.612, 5.682], [6.343, 2.925, 12.891], [8.394, 4.509, 5.178], [8.338, 4.94, 8.428], [3.43, 1.327, 7.377], [1.965, 6.646, 8.662], [0.536, 7.417, 8.719], [9.728, 8.727, 11.93], [4.382, 4.26, 7.98], [9.194, 4.097, 9.492], [0.031, 8.687, 7.849], [7.431, 8.528, 7.425], [2.544, 9.538, 9.736], [1.853, 0.8, 11.648], [9.566, 8.277, 13.517], [0.649, 3.451, 6.1], [0.347, 5.81, 5.389], [6.284, 7.263, 11.368], [4.195, 2.248, 6.289], [9.213, 5.822, 5.704], [9.158, 5.789, 7.331], [6.214, 2.116, 11.478], [9.852, 1.128, 5.856], [7.208, 9.616, 14.021], [1.345, 4.616, 14.046], [8.248, 0.815, 6.029], [3.086, 7.684, 8.044], [8.273, 8.459, 6.01], [10.147, 2.132, 8.132], [3.669, 9.211, 13.987], [4.405, 3.313, 9.347], [3.798, 1.894, 8.849], [9.073, 1.352, 11.831], [3.006, 9.182, 12.524], [8.202, 5.409, 11.783], [9.193, 0.994, 21.556], [5.269, 9.83, 22.257], [10.126, 0.679, 17.851], [3.996, 2.688, 23.454], [5.468, 6.151, 21.944], [7.165, 10.451, 18.762], [9.587, 7.9, 21.05], [1.406, 1.055, 18.691], [2.523, 2.888, 18.602], [9.906, 5.675, 19.578], [10.246, 4.796, 14.324], [2.889, 7.713, 23.201], [7.523, 5.785, 17.814], [1.101, 4.364, 21.761], [5.362, 2.617, 21.914], [7.823, 0.951, 23.092], [0.431, 6.36, 21.744], [7.654, 3.165, 18.866], [3.228, 8.144, 17.954], [6.362, 1.724, 18.404], [2.649, 4.366, 23.064], [3.45, 9.668, 23.649], [8.941, 3.918, 21.262], [7.307, 6.784, 20.848], [0.03, 2.562, 22.021], [10.495, 7.646, 18.953], [6.068, 8.099, 22.746], [6.917, 5.938, 23.442], [3.855, 4.271, 21.419], [6.383, 4.336, 21.537], [2.685, 5.229, 17.971], [8.783, 9.472, 23.055], [1.194, 8.308, 22.291], [0.906, 4.283, 18.862], [7.466, 1.238, 16.536], [6.178, 7.811, 15.264], [7.859, 4.894, 19.69], [8.044, 7.572, 22.616], [7.172, 6.095, 14.872], [9.192, 2.62, 23.574], [5.071, 3.33, 15.162], [1.518, 2.696, 23.626], [1.619, 6.122, 23.505], [1.173, 0.705, 22.086], [5.077, 9.162, 20.09], [8.574, 10.168, 17.27], [0.461, 2.528, 19.884], [5.193, 5.982, 19.729], [10.28, 9.801, 21.493], [3.922, 7.741, 21.543], [8.758, 8.444, 18.456], [3.719, 10.035, 16.896], [6.206, 0.008, 23.832], [4.158, 4.331, 19.311], [5.157, 3.843, 17.667], [0.872, 9.519, 19.699], [5.14, 2.59, 19.834], [3.08, 8.665, 19.838], [6.192, 4.717, 16.169], [10.484, 4.087, 17.238], [7.955, 4.264, 22.939], [5.625, 8.936, 16.856], [6.486, 0.889, 21.528], [1.643, 6.933, 20.068], [4.864, 1.214, 16.985], [6.716, 2.703, 23.422], [9.347, 5.997, 22.952], [3.872, 0.891, 21.578], [4.074, 5.979, 23.463], [2.746, 6.716, 16.503], [2.748, 1.087, 23.225], [3.118, 10.475, 18.883], [4.814, 6.378, 16.104], [3.316, 2.865, 16.451], [8.248, 8.268, 15.873], [4.098, 0.196, 14.624], [7.94, 3.85, 15.662], [9.076, 10.229, 12.015], [3.25, 2.18, 12.713], [2.951, 8.618, 15.38], [6.506, 8.111, 18.917], [9.249, 5.772, 16.219], [0.611, 7.003, 17.175], [6.411, 9.343, 11.686], [10.056, 2.204, 15.588], [9.139, 2.151, 13.226], [5.008, 8.33, 13.753], [8.152, 4.195, 13.397], [6.125, 1.389, 14.819], [9.492, 10.356, 15.314], [2.135, 5.766, 14.88]]}, "structure_after_r2SCAN": {"cell_angstrom": [10.5, 10.5, 29.0], "elements": "O O O Si O O O Si Si Si O O O O Si O O O O O O O O O O Si Si O O O Si Si O Si O O Si O O O Si Si Si O Si O O Si O O O O O O O O Si O Si O O Si Si O Si O Si Si O Si O O O Hf O O Hf O O Hf O O O Hf O O Hf Hf Hf O O Hf Hf O O O Hf Hf O O O O O O O Hf O Hf Hf Hf O O O O O O O Hf O O Hf O O Hf O Hf O O O Hf Hf O Hf O O O O O O O O Hf Hf O O Gd O O O O Sr O Gd Gd O Gd Sr O O Gd Gd O O", "tags": "1001110110101101100000101001101011100010000010100111001000101100001101112212211111121222211122112122221221111212122211112211211111112121122221211111111111111111111", "positions_angstrom": [[6.898, 9.727, 9.665], [8.244, 7.063, 5.168], [1.873, 1.411, 6.987], [2.158, 4.591, 10.717], [1.767, 4.525, 12.293], [2.28, 6.089, 10.149], [1.326, 9.439, 7.256], [7.543, 6.558, 10.786], [10.304, 2.944, 9.522], [7.905, 9.722, 8.463], [5.216, 0.851, 11.837], [9.821, 8.393, 6.446], [8.562, 7.898, 10.949], [1.859, 3.067, 14.46], [4.308, 3.884, 6.376], [0.708, 8.524, 11.298], [5.858, 2.921, 10.039], [9.495, 9.501, 8.793], [7.973, 9.884, 5.253], [5.726, 4.216, 5.653], [7.394, 2.097, 5.52], [3.8, 10.243, 7.481], [2.184, 0.876, 16.544], [7.485, 3.846, 7.57], [7.457, 6.0, 9.257], [7.238, 3.66, 5.957], [0.405, 1.994, 6.737], [1.252, 3.616, 9.817], [7.652, 1.343, 11.067], [1.698, 5.361, 7.723], [8.756, 9.05, 14.407], [2.68, 9.256, 8.104], [3.626, 3.879, 10.601], [1.921, 9.627, 11.243], [10.069, 1.996, 10.774], [7.784, 0.582, 7.583], [1.443, 4.853, 6.193], [3.001, 4.612, 5.682], [6.401, 2.905, 12.722], [8.394, 4.509, 5.178], [8.338, 4.94, 8.428], [3.43, 1.327, 7.377], [1.965, 6.646, 8.662], [0.536, 7.417, 8.719], [9.706, 8.618, 11.813], [4.382, 4.26, 7.98], [9.275, 4.166, 9.468], [0.031, 8.687, 7.849], [7.431, 8.528, 7.425], [2.512, 9.558, 9.716], [1.574, 0.58, 11.726], [9.582, 8.102, 13.38], [0.649, 3.451, 6.1], [0.347, 5.81, 5.389], [6.142, 7.141, 11.269], [4.195, 2.248, 6.289], [9.213, 5.822, 5.704], [9.158, 5.789, 7.331], [6.236, 2.038, 11.363], [9.852, 1.128, 5.856], [7.26, 9.469, 13.835], [1.383, 4.533, 13.908], [8.248, 0.815, 6.029], [3.086, 7.684, 8.044], [8.273, 8.459, 6.01], [10.147, 2.132, 8.132], [3.653, 9.115, 13.835], [4.464, 3.295, 9.309], [3.798, 1.894, 8.849], [9.093, 1.267, 11.805], [2.992, 9.048, 12.376], [8.253, 5.452, 11.667], [9.286, 0.885, 21.274], [5.363, 9.721, 21.975], [10.18, 0.602, 17.674], [4.089, 2.579, 23.172], [5.562, 6.042, 21.662], [7.207, 10.376, 18.505], [9.684, 7.796, 20.788], [1.485, 0.97, 18.454], [2.621, 2.798, 18.414], [9.976, 5.59, 19.29], [10.296, 4.769, 14.164], [2.982, 7.604, 22.919], [7.544, 5.74, 17.612], [1.194, 4.255, 21.479], [5.456, 2.508, 21.632], [7.916, 0.842, 22.81], [0.525, 6.251, 21.462], [7.727, 3.095, 18.613], [3.406, 8.033, 17.745], [6.44, 1.655, 18.123], [2.742, 4.258, 22.782], [3.543, 9.559, 23.367], [9.044, 3.825, 20.993], [7.405, 6.663, 20.585], [0.124, 2.453, 21.739], [10.576, 7.572, 18.72], [6.161, 7.99, 22.464], [7.011, 5.829, 23.16], [3.948, 4.162, 21.136], [6.476, 4.227, 21.255], [2.786, 5.12, 17.742], [8.876, 9.363, 22.772], [1.288, 8.199, 22.009], [1.015, 4.204, 18.661], [7.55, 1.172, 16.308], [6.214, 7.72, 15.038], [7.936, 4.806, 19.447], [8.137, 7.463, 22.334], [7.204, 6.003, 14.634], [9.285, 2.512, 23.292], [5.153, 3.292, 14.958], [1.611, 2.588, 23.344], [1.712, 6.013, 23.223], [1.266, 0.596, 21.804], [5.16, 9.063, 19.834], [8.642, 10.094, 17.08], [0.555, 2.44, 19.643], [5.283, 5.862, 19.484], [10.373, 9.692, 21.211], [4.016, 7.632, 21.261], [8.853, 8.362, 18.22], [3.785, 9.973, 16.672], [6.3, -0.101, 23.55], [4.244, 4.204, 19.066], [5.26, 3.733, 17.448], [0.951, 9.41, 19.434], [5.23, 2.471, 19.577], [3.175, 8.575, 19.588], [6.253, 4.659, 15.978], [10.632, 4.019, 17.029], [8.048, 4.155, 22.657], [5.659, 8.906, 16.564], [6.579, 0.78, 21.246], [1.717, 6.82, 19.808], [4.921, 1.147, 16.737], [6.81, 2.594, 23.14], [9.441, 5.888, 22.67], [3.966, 0.782, 21.296], [4.167, 5.87, 23.181], [2.816, 6.639, 16.326], [2.841, 0.978, 22.943], [3.184, 10.373, 18.639], [4.894, 6.321, 15.932], [3.348, 2.829, 16.221], [8.256, 8.135, 15.707], [4.078, 0.106, 14.441], [8.019, 3.828, 15.559], [9.275, 10.172, 11.972], [3.115, 2.021, 12.516], [2.943, 8.526, 15.218], [6.548, 7.954, 18.6], [9.308, 5.74, 16.037], [0.748, 6.965, 16.958], [6.306, 9.245, 11.594], [10.063, 2.121, 15.457], [9.047, 2.035, 13.216], [4.999, 8.255, 13.591], [8.173, 4.178, 13.264], [6.17, 1.324, 14.567], [9.555, 10.207, 15.157], [2.25, 5.622, 14.739]]}, "run_times": ["melt and quench of 2 cells with the learned potential PET-MAD, 64 runs (163 atoms): 2,127 to 6,183 s each on 4 vCPUs (AMD EPYC, Intel Xeon).", "r²SCAN relaxation in VASP, 128 runs (163 atoms): 764 to 6,133 s each on 16 vCPUs (AMD EPYC, Intel Xeon).", "HSE06 single point in VASP, 4 runs (163 atoms): 1,410 to 1,821 s each on 16 vCPUs (AMD EPYC, Intel Xeon)."]}